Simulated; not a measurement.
{"formula": "KBr", "space_group": "Fm-3m", "property": "the electronic and static permittivities, Born charges and optical vibrations at Γ", "method": {"name": "the dielectric response, starting from the crystal as relaxed in revPBE", "program": "our DFT code", "run_in": "revPBE", "as_run": ["Our DFT code calculated the response to a field and the vibrations at Γ by perturbation theory in revPBE, for the relaxed crystal."], "by_quantity": ["birefringence: revPBE, of the electrons alone, at long wavelengths; in size", "refractive index: revPBE, of the electrons alone, at long wavelengths"], "in_general": "Perturbation theory gives the electronic permittivity and, except in most magnets, the Born charges. Where it can't take the ground state's functional, another stands in. Harmonic vibrations give the ions' part. Against measurements, r²SCAN's electronic permittivity was typically 5% off (HSE06's 2%), at worst 31% high or 66% low, and the top frequency 3%. Across 120 crystals, r²SCAN's static permittivity was typically 4% off below 20, and 21% above. Our DFT code gives the electrons' response and force constants. A repeat uses VASP. Our own scripts take slopes where runs give only forces or Berry phases, impose symmetry and sum rules, find the modes, and apply Gonze and Lee's formulas."}, "notes": ["Our DFT code calculated the response to a field and the vibrations at Γ by perturbation theory in revPBE, for the relaxed crystal."], "values": {"electronic_permittivity": 2.36, "static_permittivity": 6.7, "refractive_index": 1.537, "birefringence": 0, "lowest_optical_vibration_at_Γ_in_cm⁻¹": 84, "highest_vibration_at_Γ_without_the_longitudinal_shift_in_cm⁻¹": 84, "highest_vibration_at_Γ_with_the_longitudinal_shift_in_cm⁻¹": 141}, "structure": {"cell": {"a": 6.892}, "sites": [["K", "4a", 0, 0, 0], ["Br", "4b", 0.5, 0.5, 0.5]], "relaxed_in": "revPBE", "starting_structure": "a measured one from the Crystallography Open Database"}, "notes_on_the_results": {"notes": ["Electronic permittivity ε∞, with the ions held: 2.36. Well below the gap and above the vibrations, the mean gives a refractive index of 1.537.", "Born charges in e, as means over directions: K +1.15, Br −1.15.", "Static permittivity, with the ions free and the cell held: 6.68. The ions' part comes from the vibration at 84 cm⁻¹, whose kinetic energy is 67% K and 33% Br.", "Optical vibrations at Γ, without the longitudinal shift, in cm⁻¹: 84* (×3). Those marked * are infrared-active. With the field that a long polar wave brings, the highest frequency in any direction is 141 cm⁻¹."]}, "run_times": {"this_calculation": ["Our DFT code, revPBE DFPT Γ-point phonons, permittivity and Born charges with their ground state (2 atoms, 5×5×5 k-mesh, 6×6×6 k-mesh for the field's response in a reduced basis): 6 s on 4 vCPUs (Intel Xeon)."]}}